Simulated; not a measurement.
{"formula": "Fe2TaTe3", "space_group": "P2_1/m", "property": "magnetic moments under pressure", "method": {"name": "r²SCAN+rVV10, from cells of slightly less and more volume with the shape and atoms relaxed, at 0 K", "program": "dft", "known_error": "In our tests of r²SCAN on three strongly magnetic metals, the net moment's fall with pressure was within 12% of the measured one in two of them, but three times too small in YFe₂, and in 29 crystals whose d ln m/d ln V was 1 or more, another meta-GGA found no magnetic order in half, and typically differed by a factor of two in the rest."}, "notes": ["Its molecules, chains or layers are only weakly bound to one another, so the modulus, and any slope per GPa, is rough.", "The values leave out spin–orbit coupling.", "The remaining notes are on the crystal's structure and ground state.", "r²SCAN+rVV10 can give a metal moments that are too large, or that the real one lacks, and can choose the wrong order.", "r²SCAN puts the magnetic metals Cr, Fe and Co too low in energy beside many of their compounds, so this crystal's energy above the hull may be too high."], "caution": "The crystal's structure or ground state is in some doubt; see the notes after the results.", "values": {"log_moment_slope_with_log_volume": 0.38, "hydrostatic_bulk_modulus_GPa": 28.1}, "structure": {"cell": {"a": 7.886, "b": 3.675, "c": 10.382, "beta": 107.92}, "sites": [["Fe", "2e", 0.0353, 0.25, 0.4408], ["Fe", "2e", 0.5908, 0.25, 0.0869], ["Ta", "2e", 0.2351, 0.25, 0.7098], ["Te", "2e", 0.5962, 0.25, 0.834], ["Te", "2e", 0.7116, 0.25, 0.4883], ["Te", "2e", 0.9409, 0.25, 0.173]], "relaxed_in": "r²SCAN+rVV10", "starting_structure": "a guess, made by putting other elements into another crystal's structure, and relaxing or resizing it with learned potentials"}, "ground_state": {"method": "r²SCAN+rVV10", "program": "dft", "energy_above_hull_meV_per_atom": 21, "magnetic_order": "ferrimagnetic", "kind_of_order_is_decided_in_this_method": false}, "notes_on_the_results": {"notes": ["With 2% less and more volume (steps of 0.02 in ln V), and the shape and atoms relaxed, in the same magnetic order, the pressure changes by +0.62 and −0.50 GPa, which is a bulk modulus of 28.1 GPa. Each 1% of volume changes a by 0.54%, b by 0.20% and c by 0.42%, and the angles too.", "The integral of the spin density's size, which is 1.10 μB per atom, changes by −0.77% when squeezed and by +0.74% when stretched, so d ln m/d ln V is 0.38. The net moment changes by −0.010 and +0.010 μB per formula unit.", "The remaining notes are on the crystal's structure and ground state.", "The magnetic order is undecided, since the lowest states are too close to rank with confidence."]}, "run_times": {"this_property": ["r²SCAN+rVV10 relaxation in a fixed cell, 9 runs (12 atoms, 330 k-points, spin-polarised): from 42 s (2 steps) to 1.8 min (5 steps) on 16 vCPUs (AMD EPYC), summing to 12 min."]}}